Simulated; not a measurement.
{"formula": "BaSnAs", "space_group": "P4/nmm", "property": "plasma frequency and Fermi velocity", "method": {"name": "r²SCAN+rVV10", "program": "The DFT code and BoltzTraP2 26.3.1", "known_error": "In our tests on 28 metals, its plasma frequencies missed the measured ones by 13% in the median and were mostly too high, most of all in the magnets Fe and FeSn, at 1.7 and 2.6 times the measured."}, "notes": ["BoltzTraP2 interpolated the bands from 256 irreducible k-points. The sums over the Fermi surface are at 300 K, without spin–orbit coupling. The plasma frequency is Drude's, unscreened. All electrons are taken to have one mean free path λ, which isn't calculated. Correlations that make electrons heavier are left out."], "structure": {"origin_choice": 2, "cell": {"a": 4.664, "c": 9.302}, "sites": [["Ba", "2c", 0.25, 0.25, 0.1786], ["Sn", "2c", 0.25, 0.25, 0.5537], ["As", "2c", 0.25, 0.25, 0.8265]], "relaxed_in": "r²SCAN+rVV10", "starting_structure": "a calculated one, made by putting other elements into a structure from the Materials Project or the Crystallography Open Database and relaxing it with the learned potential PET-OMat"}, "values": {"plasma_frequency_eV": 3.7, "rms_fermi_velocity_1e5_m_per_s": 6.95, "resistivity_times_mean_free_path_1e-16_ohm_m2": 28.5, "lowest_plasma_frequency_eV": 2.03, "highest_plasma_frequency_eV": 4.3, "resistivity_times_mean_free_path_along_best_axis_1e-16_ohm_m2": 22.6, "resistivity_times_mean_free_path_along_worst_axis_1e-16_ohm_m2": 59.9}, "ground_state": {"method": "r²SCAN+rVV10", "program": "dft", "energy_above_hull_meV_per_atom": 47, "magnetic_order": "none"}, "notes_on_the_results": {"notes": ["The plasma frequency is 4.30 eV in the ab plane and 2.03 along c, with a root mean square of 3.70. On their own k-mesh, these sums have 0.37 states per eV and atom at the Fermi level.", "The resistivity times λ is 22.6 × 10⁻¹⁶ Ω m² in the ab plane and 59.9 along c, with a harmonic mean of 28.5."]}, "run_times": {"this_property": ["r²SCAN+rVV10 single point with band energies (6 atoms, 216 k-points, bands at 50 k-points): 14 s on 4 vCPUs (AMD EPYC).", "r²SCAN+rVV10 single point with band energies, 4 runs (6 atoms, 216 k-points): from 8 s (bands at 108 k-points) to 11 s (bands at 320 k-points) on 16 vCPUs (AMD EPYC), summing to 38 s.", "BoltzTraP2, band interpolation and Boltzmann transport, 3 runs (6 atoms, 2 bands): from 4 s (256 irreducible k-points) to 5 s (108 irreducible k-points) on 4 vCPUs (AMD EPYC), summing to 14 s.", "Together these used 12 vCPU-minutes."]}}